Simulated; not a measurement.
{"formula": "LaBN2", "space_group": "P-1", "property": "Seebeck coefficient against doping and temperature", "of": {"carriers": "holes"}, "method": {"name": "Boltzmann equation at a constant relaxation time, on HSE06's bands with spin–orbit coupling, as our own script fitted them to its levels and r²SCAN's", "program": "The DFT code and BoltzTraP2 26.3.1"}, "notes": ["BoltzTraP2 interpolated the bands from 345 k-points that symmetry leaves distinct, and misses further points near the edges by about 2 meV.", "Each mass is that of one parabolic band with as many holes and the same conductivity or Seebeck coefficient.", "The values without an axis are for grains of all orientations side by side. In so low a symmetry the axes are the conductivity's principal ones, which are found anew at each doping and temperature.", "While one sign of carrier conducts, the coefficient depends on how the relaxation time changes with energy, and not on its length. The second set of values has scattering in proportion to the density of states, which in doped crystals missed measurements by more, nearly always falling short, and sometimes had the wrong sign.", "Doping only moves the Fermi level in the static crystal's bands, which is crude at 10²¹ per cm³. Phonon drag and polarons are left out, and whether the crystal can be so doped or so heated isn't calculated.", "The remaining notes are on the crystal's structure and ground state.", "The gap in r²SCAN is typically 20 to 30% too narrow, by our tests."], "caution": "Some of these results are doubtful; see the notes after them.", "structure": {"cell": {"a": 6.613, "b": 6.929, "c": 7.817, "alpha": 105.95, "beta": 90.6, "gamma": 115.89}, "sites": [["La", "2i", 0.0332, 0.2826, 0.0782], ["La", "2i", 0.0394, 0.2852, 0.5627], ["La", "2i", 0.4436, 0.1629, 0.7979], ["B", "2i", 0.2342, 0.0809, 0.2744], ["B", "2i", 0.3984, 0.7095, 0.8269], ["B", "2i", 0.3987, 0.7215, 0.5143], ["N", "2i", 0.0125, 0.0169, 0.7516], ["N", "2i", 0.2625, 0.5909, 0.3402], ["N", "2i", 0.2665, 0.5548, 0.9212], ["N", "2i", 0.2723, 0.7149, 0.6709], ["N", "2i", 0.3535, 0.1401, 0.4559], ["N", "2i", 0.356, 0.1314, 0.1218]], "relaxed_in": "r²SCAN", "starting_structure": "a measured one from the Crystallography Open Database"}, "values": {"net_doping_per_cm3": [1e+18, 1e+19, 1e+20, 1e+21], "seebeck_coefficient_microvolt_per_K": {"300 K": [632, 434, 246, 97], "600 K": [737, 538, 342, 158], "900 K": [791, 593, 395, 204]}, "seebeck_coefficient_with_scattering_by_density_of_states_microvolt_per_K": {"300 K": [545, 348, 159, 19], "600 K": [654, 456, 260, 83], "900 K": [719, 520, 323, 136]}, "seebeck_coefficient_by_axis_microvolt_per_K": {"best conducting": {"300 K": [633, 435, 246, 97], "600 K": [734, 536, 339, 153], "900 K": [786, 588, 390, 198]}, "second": {"300 K": [633, 435, 245, 87], "600 K": [730, 531, 335, 157], "900 K": [796, 598, 401, 218]}, "third": {"300 K": [627, 430, 245, 110], "600 K": [751, 553, 357, 170], "900 K": [795, 597, 398, 199]}}, "conductivity_over_relaxation_time_1e18_per_ohm_m_s": {"300 K": [0.015, 0.15, 1.4, 10], "600 K": [0.0089, 0.089, 0.87, 7.1], "900 K": [0.0061, 0.061, 0.6, 5.3]}, "conductivity_over_relaxation_time_by_axis_1e18_per_ohm_m_s": {"best conducting": {"300 K": [0.022, 0.22, 2.1, 15], "600 K": [0.013, 0.13, 1.3, 10], "900 K": [0.0088, 0.088, 0.86, 7.6]}, "second": {"300 K": [0.013, 0.13, 1.2, 8.2], "600 K": [0.0074, 0.074, 0.72, 5.7], "900 K": [0.005, 0.05, 0.49, 4.4]}, "third": {"300 K": [0.0099, 0.098, 0.92, 6.6], "600 K": [0.0063, 0.063, 0.61, 5.2], "900 K": [0.0046, 0.046, 0.45, 3.9]}}, "fermi_level_below_the_valence_band_top_eV": {"300 K": [-0.12, -0.06, 0.0, 0.09], "600 K": [-0.32, -0.21, -0.08, 0.05], "900 K": [-0.55, -0.37, -0.19, 0.0]}, "conductivity_mass_in_electron_masses": {"300 K": [1.9, 1.9, 2.0, 2.8], "600 K": [3.2, 3.2, 3.3, 4.0], "900 K": [4.6, 4.6, 4.7, 5.3]}, "seebeck_mass_in_electron_masses": {"300 K": [2.9, 2.9, 3.0, 3.5], "600 K": [3.3, 3.3, 3.3, 3.3], "900 K": [3.3, 3.3, 3.3, 3.3]}, "highest_power_factor_over_relaxation_time_1e10_W_per_m_K2_s": {"300 K": 11, "600 K": 18, "900 K": 22}, "doping_at_that_power_factor_per_cm3": {"300 K": 4e+20, "600 K": 7e+20, "900 K": 1e+21}, "seebeck_coefficient_at_that_power_factor_microvolt_per_K": {"300 K": 144, "600 K": 181, "900 K": 204}, "gap_of_these_bands_eV": 3.25}, "ground_state": {"method": "r²SCAN", "program": "dft", "energy_above_hull_meV_per_atom": 0, "magnetic_order": "none"}, "notes_on_the_results": {"notes": ["The bands are r²SCAN's, corrected by a fit to HSE06's own levels at 52 k-points. Near the edges the fit misses a point that is left out of it by about 8 meV, on average.", "The bands have a gap of 3.25 eV, against a gap of 2.47 eV in r²SCAN with spin–orbit coupling. HSE06 places f bands only roughly, so these results would be unreliable if the narrow f bands of La lay near a band edge, which this calculation doesn't tell.", "Within 0.3 eV of their top, the valence bands have maxima at a point near k = (−0.42, 0.1, 0.42) (2 valleys), at Γ (one valley, 0.06 eV lower), at a point near k = (0.28, −0.32, 0.02) (2 valleys, 0.16 eV lower), at the zone-boundary point k = (0.5, 0, −0.5) (one valley, 0.20 eV lower) and further off at other points. Here k is in the reciprocal axes of the conventional cell. Valleys with a barrier of under 15 meV between them count as one.", "The highest power factor is sought among the dopings of 10¹⁷ to 10²¹ per cm³ that give the coefficient the carriers' own sign, and leave the Fermi level within 0.5 eV of the gap. At 900 K it is still rising at one of those limits.", "The remaining notes are on the crystal's structure and ground state.", "An estimate puts this formula's other structure higher. It rests on a stored DFT result in the DFT code's r²SCAN+rVV10, shifted by a fit to the scale of the DFT code's r²SCAN. Only the shift depends on a structure that a learned potential relaxed."], "on_the_method": {"known_error": "In our only tests with gaps over 1 eV in r²SCAN, on three oxides and TiCoSb, whose gaps reach 2.2 eV, it fell short of all 14 measured coefficients, typically by a third."}}, "run_times": {"this_property": ["r²SCAN+SOC single point with band energies, 7 runs (24 atoms, 48 k-points): from 33 s (bands at 10 k-points) to 91 s (bands at 75 k-points) on 16 vCPUs (AMD EPYC), summing to 7.5 min.", "Gaussian-process model of a hybrid's correction to the bands, 4 runs: 3 s each on 4 vCPUs (AMD EPYC), summing to 12 s.", "HSE06+SOC single point with band energies, 4 runs (24 atoms, 18 k-points, light settings): from 2.1 min (bands at 9 k-points) to 2.8 min (bands at 12 k-points) on 32 vCPUs (AMD EPYC), summing to 9.6 min.", "BoltzTraP2, band interpolation and Boltzmann transport (24 atoms, 15 bands, 345 irreducible k-points): 4 s on 4 vCPUs (AMD EPYC).", "BoltzTraP2, band interpolation and search for valleys (24 atoms, 15 bands, 345 irreducible k-points): 2 s on 4 vCPUs (AMD EPYC).", "Together these used 7.1 vCPU-hours."]}}